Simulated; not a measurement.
{"formula": "MgZn3Se4", "space_group": "P-43m", "property": "a dopant's or impurity's charge states, levels and formation energy", "of": {"defect": "Hf on Zn's site"}, "series": ["Guests on Zn's site in MgZn3Se4 (P-43m)", "Hf on Zn's site in different crystals"], "results": {"r²SCAN": {"method": {"name": "r²SCAN supercell at one k-point, searched from several starting structures in PBEsol, corrected for its size, and set against HSE06's band edges, with the energies of the states that are stable or nearly so from a larger supercell of 96 atoms", "program": "VASP 6.6.1 for the supercells and the alignment of the band edges, and our DFT code for the host's permittivities, gap in HSE06 and competing phases, with our own scripts for the search, the relaxations and the size correction", "known_error": "As it's run here, against 33 measured levels of 4d and 5d metals on a site (21 in Si or Ge), this method was 0.18 eV off on average, or 14% of the gap (35% at worst), and mostly too high, where guessing mid-gap is 26% off. Any that it didn't find in the gap (5) count as at its edge. That passed our mark. The tests of the method as it's run here weren't blind: the calculation, and our rules for which values count, were refined after results on those cases had been seen, though nothing was fitted to them. Formation energies were checked only for 8 interstitial 3d metals in Si, and were 0.43 eV (16%) from measured ones on average, and mostly too low.", "formation_energies": "They are VASP's, all raised by 0.02 eV, which is our DFT code's difference from it on single points at a charge of +2, each with its own elements. That is because VASP's PAW files here are lighter."}, "values": {"host_band_gap_in_HSE06_eV": 2.64, "stable_charges": [2, 1, 0], "transition_levels": [{"charges": "+2/+1", "above_valence_band_eV": 1.86, "below_conduction_band_eV": 0.78}, {"charges": "+1/0", "above_valence_band_eV": 2.55, "below_conduction_band_eV": 0.09}], "formation_energy_with_fermi_level_at_valence_band_top_eV": {"+2": -1.52, "+1": 0.34, "0": 2.89, "-1": 5.84, "-2": 8.86}, "formation_energy_with_fermi_level_in_mid_gap_eV": 1.12, "growth_for_these_energies": {"favours_the_defect": "most", "chemical_potentials_from_elements_at_0_K_eV": {"Hf": -1.25, "Zn": 0.0}, "in_equilibrium_with": ["the phases into which the crystal would decompose, in its place", "elemental Zn", "solid ZnSe from the Materials Project", "solid HfSe₂ from the Materials Project"]}, "unpaired_electrons": {"+2": 0, "+1": 1, "0": 0}, "capture_of_a_carrier": {"charge_before": 1, "captures": "hole", "zero_phonon_line_eV": 1.86, "relaxation_energy_eV": 0.29, "mean_phonon_energy_meV": 26, "huang_rhys_factor": 11.2, "classical_barrier_to_nonradiative_capture_eV": 2.17, "emission_peak_if_radiative_eV": 1.57, "emission_width_at_300_K_eV": 0.3}}, "bader_charges": {"method": "Bader's partition of r²SCAN's density in our DFT code, on VASP's structures and spins, in units of e. They are usually much smaller than formal charges.", "by_the_cell's_charge": {"+2": {"guest": 2.07, "atom_that_it_replaces": 0.84, "nearest_neighbours": [{"element": "Se", "count": 4, "mean_charge": -1.1, "in_the_perfect_crystal": -1.04}]}, "+1": {"guest": 1.77, "atom_that_it_replaces": 0.84, "nearest_neighbours": [{"element": "Se", "count": 4, "mean_charge": -1.13, "in_the_perfect_crystal": -1.04}]}, "0": {"guest": 1.89, "atom_that_it_replaces": 0.84, "nearest_neighbours": [{"element": "Zn", "count": 1, "mean_charge": 0.14, "in_the_perfect_crystal": 0.84}, {"element": "Se", "count": 4, "mean_charge": -1.14, "in_the_perfect_crystal": -1.04}]}}}, "second_code": {"method": "Our DFT code repeated the stable states in r²SCAN as single points on VASP's structures and spins, with its own PAW files and its own energies of the elements. It then searched each for a lower electronic state, with the spin free and the atoms held. The structures, the band edges, any change in a larger supercell and any hydrogen-like estimate are taken from the first calculation, so those aren't checked.", "levels_above_valence_band": {"(+2/+1)": {"VASP_eV": 1.86, "dft_eV": 1.85, "difference_as_percent_of_the_gap": -0.4}, "(+1/0)": {"VASP_eV": 2.55, "dft_eV": 2.58, "difference_as_percent_of_the_gap": 0.9}}, "formation_energy_from_the_elements_in_mid_gap": {"VASP_eV": -0.15, "dft_eV": -0.13, "difference_as_percent": 11.4}, "search_by_charge": {"+2": "It found no state more than 0.05 eV lower.", "+1": "It found no state more than 0.05 eV lower.", "0": "It found no state more than 0.05 eV lower."}}, "g0w0": {"method": "Our DFT code ran G₀W₀ from r²SCAN, without spin–orbit coupling, on the host's own cell, with a k-mesh of 3×3×3, and on the defect's closed shells, with the supercell's 48 sites and one k-point. A closed shell's quasiparticle gives the level with the atoms held, and our own code corrects that for the cell's size, taking its charge as a point. VASP's energy of the relaxation that follows is added where an electron leaves, and subtracted where one arrives. A level that takes several electrons at once is the mean of its steps. These levels weren't converged in the cell's size or checked against measurements, and a d or f level can depend strongly on the functional from which G₀W₀ starts.", "host's_gap_eV": 3.07, "levels": {"(+2/+1)": {"r²SCAN's_level_as_percent_of_HSE06's_gap": 71, "G₀W₀'s_level_above_its_valence_band_eV": 2.22, "as_percent_of_its_gap": 72, "steps": [{"from_charge": 2, "to_charge": 1, "G₀W₀'s_level_with_the_atoms_held_eV": 2.44, "r²SCAN's_relaxation_energy_eV": 0.26, "change_in_a_larger_supercell_eV": 0.04}]}, "(+1/0)": {"r²SCAN's_level_as_percent_of_HSE06's_gap": 97, "G₀W₀'s_level_above_its_valence_band_eV": 2.81, "as_percent_of_its_gap": 92, "steps": [{"from_charge": 0, "to_charge": 1, "G₀W₀'s_level_with_the_atoms_held_eV": 1.56, "r²SCAN's_relaxation_energy_eV": 1.23, "change_in_a_larger_supercell_eV": 0.03}]}}}}, "HSE06": {"method": {"name": "HSE06 supercell at one k-point, with the atoms relaxed from where r²SCAN left them after a search in PBEsol, and corrected for its size, with r²SCAN's changes of energy in a larger supercell of 96 atoms", "program": "Our DFT code, after the semilocal runs in VASP 6.6.1, with our own scripts for the search, the relaxations and the size correction", "known_error": "As it's run here, against 33 measured levels of 4d and 5d metals on a site (21 in Si or Ge), this method was 0.12 eV off on average, or 10% of the gap (32% at worst), and mostly too high, where guessing mid-gap is 26% off. Any that it didn't find in the gap (6) count as at its edge. That passed our mark. The tests of the method as it's run here weren't blind: the calculation, and our rules for which values count, were refined after results on those cases had been seen, though nothing was fitted to them."}, "values": {"host_band_gap_eV": 2.64, "stable_charges": [2, 1, 0], "further_charges_may_be_stable": true, "transition_levels": [{"charges": "+2/+1", "above_valence_band_eV": 1.84, "below_conduction_band_eV": 0.8}, {"charges": "+1/0", "above_valence_band_eV": null, "below_conduction_band_eV": null}], "capture_of_a_carrier": {"charge_before": 1, "captures": "hole", "zero_phonon_line_eV": 1.84, "relaxation_energy_eV": 0.34, "mean_phonon_energy_meV": 26, "huang_rhys_factor": 12.9, "classical_barrier_to_nonradiative_capture_eV": 1.64, "emission_peak_if_radiative_eV": 1.5, "emission_width_at_300_K_eV": 0.33}}}, "DD-RSH-CAM": {"method": {"name": "DD-RSH-CAM supercell at one k-point, with the atoms relaxed from where r²SCAN left them after a search in PBEsol, and corrected for its size, with r²SCAN's changes of energy in a larger supercell of 96 atoms", "program": "Our DFT code, after the semilocal runs in VASP 6.6.1, with our own scripts for the search, the relaxations and the size correction", "known_error": "As it's run here, against 31 measured levels of 4d and 5d metals on a site (21 in Si or Ge), this method was 0.17 eV off on average, or 13% of the gap (32% at worst), and mostly too high, where guessing mid-gap is 25% off. Any that it didn't find in the gap (6) count as at its edge. That passed our mark. It gave no value for 2 more. The tests of the method as it's run here weren't blind: the calculation, and our rules for which values count, were refined after results on those cases had been seen, though nothing was fitted to them."}, "values": {"host_band_gap_eV": 3.37, "stable_charges": [2, 1, 0], "transition_levels": [{"charges": "+2/+1", "above_valence_band_eV": 2.18, "below_conduction_band_eV": 1.19}, {"charges": "+1/0", "above_valence_band_eV": 3.25, "below_conduction_band_eV": 0.12}]}}}, "formation_energy_from_the_elements_in_mid_gap": {"about": "The guest comes from its element at 0 K, and any atom that it replaces returns to its own, so no compound limits their chemical potentials. The Fermi level is in the middle of HSE06's gap, and each method has its own lowest charge there. The elements have r²SCAN's structures and magnetic orders in each method, but for weak moments and moves worth under 0.05 eV, and any change that r²SCAN found in a larger supercell is added in each. Unless it's noted otherwise, the r²SCAN and rev-vdW-DF2 values are VASP's, shifted by our DFT code's difference from it on single points in r²SCAN. The HSE06 value comes from the same code and supercells as its levels, with no dispersion forces. The rev-vdW-DF2 value comes from single points in VASP on r²SCAN's structures and spins, at each charge within 0.5 eV of the lowest in r²SCAN. HSE06's and rev-vdW-DF2's formation energies haven't been checked against measurements. HSE06's value rests on elemental Hf, and a hybrid is poorly suited to a metal with partly filled d bands.", "r²SCAN": {"program": "VASP, shifted towards our DFT code", "charge": 2, "energy_eV": -0.13}, "HSE06": {"program": "our DFT code", "charge": 2, "energy_eV": 0.0, "by_charge_with_fermi_level_at_valence_band_top_eV": {"+2": -2.64, "+1": -0.8}}, "rev-vdW-DF2": {"program": "VASP, shifted towards our DFT code", "charge": 2, "energy_eV": 0.06}, "agreement": {"on_the_sign": "too near zero to tell", "spread_eV": 0.19}}, "explaining_quantities": {"about": "These are for the first supercell, and the charges that came out stable, except those whose energy is only an estimate. Each functional relaxes from the last one's structure, and stops once it's predicted to gain under 8 meV more (16 in r²SCAN, after its first step), so distances may be a few hundredths of an Å off its own minimum, or still the last one's. One k-point can split bonds that should be equal, by as much as 6% for a soft centre in a narrow gap, and so a splitting of that size doesn't show a real distortion. A guest's move off its site may be false too. Orbitals are Kohn–Sham ones at the supercell's one k-point, which misses the band edges, and count from that functional's own valence-band top with no correction for the cell's charge, so they aren't transition levels. The nearest atoms needn't all be bonded.", "host_band_edges_on_r²SCAN's_structure_with_the_mean_potentials_aligned": {"r²SCAN": {"valence_band_top_eV": 0.0, "conduction_band_bottom_eV": 2.12}, "HSE06": {"valence_band_top_eV": -0.35, "conduction_band_bottom_eV": 2.29}}, "host_static_permittivity_in_r²SCAN_principal_values": [8.8, 8.8, 8.8], "r²SCAN": {"moments_and_shares": "within VASP's atomic spheres", "nearest_atoms_of_the_replaced_atom_Å": {"Se": [2.46, 2.46, 2.47, 2.47]}, "by_charge": {"+2": {"no_atom_moved_in_this_functional": true, "nearest_atoms_Å": {"Se": [2.53, 2.53, 2.53, 2.53]}, "guest_off_its_site_Å": 0.01, "largest_move_of_a_host_atom_Å": 0.16, "the_cell's_moment_μB": 0, "highest_filled_orbital": {"eV": -0.52, "percent_on_the_guest": 0}, "lowest_empty_orbital": {"eV": 2.03, "percent_on_the_guest": 73}}, "+1": {"no_atom_moved_in_this_functional": true, "nearest_atoms_Å": {"Se": [2.56, 2.56, 2.56, 2.56]}, "guest_off_its_site_Å": 0.02, "largest_move_of_a_host_atom_Å": 0.13, "the_cell's_moment_μB": 1, "moment_on_the_guest_μB": 0.61, "highest_filled_orbital": {"eV": 1.96, "percent_on_the_guest": 74}, "lowest_empty_orbital": {"eV": 2.58, "percent_on_the_guest": 73}}, "0": {"nearest_atoms_Å": {"Se": [2.54, 2.54, 2.57, 2.76], "Zn": [2.68]}, "guest_off_its_site_Å": 0.42, "largest_move_of_a_host_atom_Å": 1.41, "the_cell's_moment_μB": 0, "highest_filled_orbital": {"eV": 1.35, "percent_on_the_guest": 27}, "lowest_empty_orbital": {"eV": 2.66, "percent_on_the_guest": 72}}}}, "HSE06": {"moments_and_shares": "Hirshfeld's and Voronoi's, in our DFT code", "nearest_atoms_of_the_replaced_atom_Å": {"Se": [2.46, 2.46, 2.47, 2.47]}, "by_charge": {"+2": {"nearest_atoms_Å": {"Se": [2.52, 2.52, 2.53, 2.54]}, "guest_off_its_site_Å": 0.02, "largest_move_of_a_host_atom_Å": 0.16, "the_cell's_moment_μB": 0, "highest_filled_orbital": {"eV": -0.55, "percent_on_the_guest": 0}, "lowest_empty_orbital": {"eV": 2.69, "percent_on_the_guest": 56}}, "+1": {"nearest_atoms_Å": {"Se": [2.58, 2.58, 2.58, 2.58]}, "guest_off_its_site_Å": 0.01, "largest_move_of_a_host_atom_Å": 0.13, "the_cell's_moment_μB": 1, "moment_on_the_guest_μB": 0.71, "highest_filled_orbital": {"eV": 1.95, "percent_on_the_guest": 61}, "lowest_empty_orbital": {"eV": 3.27, "percent_on_the_guest": 54}}}}, "DD-RSH-CAM": {"moments_and_shares": "Hirshfeld's and Voronoi's, in our DFT code", "nearest_atoms_of_the_replaced_atom_Å": {"Se": [2.47, 2.47, 2.47, 2.47]}, "by_charge": {"+2": {"nearest_atoms_Å": {"Se": [2.5, 2.51, 2.51, 2.52]}, "guest_off_its_site_Å": 0.01, "largest_move_of_a_host_atom_Å": 0.15, "the_cell's_moment_μB": 0, "highest_filled_orbital": {"eV": -0.55, "percent_on_the_guest": 0}, "lowest_empty_orbital": {"eV": 3.32, "percent_on_the_guest": 55}}, "+1": {"nearest_atoms_Å": {"Se": [2.58, 2.59, 2.59, 2.6]}, "guest_off_its_site_Å": 0.01, "largest_move_of_a_host_atom_Å": 0.13, "the_cell's_moment_μB": 1, "moment_on_the_guest_μB": 0.72, "highest_filled_orbital": {"eV": 1.99, "percent_on_the_guest": 62}, "lowest_empty_orbital": {"eV": 3.87, "percent_on_the_guest": 55}}, "0": {"nearest_atoms_Å": {"Se": [2.55, 2.56, 2.57, 2.76], "Zn": [2.75]}, "guest_off_its_site_Å": 0.44, "largest_move_of_a_host_atom_Å": 1.3, "the_cell's_moment_μB": 0, "highest_filled_orbital": {"eV": 1.79, "percent_on_the_guest": 21}, "lowest_empty_orbital": {"eV": 3.93, "percent_on_the_guest": 51}}}}}, "structure": {"host": {"relaxed_in": "r²SCAN", "relaxed_by": "our DFT code", "cell": {"a": 5.738}, "sites": [["Mg", "1a", 0, 0, 0], ["Zn", "3c", 0, 0.5, 0.5], ["Se", "4e", 0.2562, 0.2562, 0.2562]], "starting_structure": "an ordered model of a disordered alloy, made by putting other elements into a structure from the Materials Project or the Crystallography Open Database and relaxing it with the learned potential PET-OMat"}, "defect_in_r²SCAN": {"supercell_vectors_Å": [[-5.738, -5.738, 5.738], [-5.738, 5.738, 5.738], [-5.738, 0.0, -11.475]], "the_16_nearest_atoms_from_the_guest_by_charge_Å": {"+2": [["Se", 1.52, -1.43, -1.42], ["Se", -1.52, -1.44, 1.42], ["Se", 1.53, 1.42, 1.43], ["Se", -1.52, 1.42, -1.43], ["Mg", 0.06, -2.9, 2.91], ["Mg", -0.05, -2.9, -2.91], ["Mg", -0.01, 2.91, 2.92], ["Mg", 0.02, 2.91, -2.92], ["Zn", -2.94, 0.07, 2.94], ["Zn", 2.95, -2.96, 0.09], ["Zn", 2.96, 0.07, -2.95], ["Zn", -2.96, 2.95, 0.07], ["Zn", -2.95, -2.96, -0.1], ["Zn", 2.97, 2.95, -0.07], ["Zn", -2.95, -0.1, -2.97], ["Zn", 2.96, -0.09, 2.96]], "+1": [["Se", -1.54, -1.46, 1.43], ["Se", -1.57, 1.45, -1.41], ["Se", 1.56, 1.44, 1.44], ["Se", 1.56, -1.46, -1.42], ["Mg", -0.04, -2.89, -2.87], ["Mg", 0.0, 2.89, -2.87], ["Mg", 0.05, -2.89, 2.9], ["Mg", 0.0, 2.89, 2.9], ["Zn", 2.93, 0.03, -2.91], ["Zn", -2.92, 0.02, 2.92], ["Zn", -2.94, -0.05, -2.9], ["Zn", 2.93, -0.05, 2.93], ["Zn", 2.95, 2.92, -0.03], ["Zn", 2.94, -2.94, 0.05], ["Zn", -2.94, -2.94, -0.02], ["Zn", -2.96, 2.93, 0.06]], "0": [["Se", 1.26, -1.92, -1.08], ["Se", 1.3, 1.25, 1.79], ["Se", -1.92, 1.22, -1.21], ["Zn", 1.78, 0.61, -1.9], ["Se", -1.68, -1.57, 1.53], ["Mg", -0.18, 2.52, -2.59], ["Zn", 2.69, 2.69, 0.17], ["Mg", -0.27, -3.18, -2.67], ["Mg", -0.35, 2.75, 3.12], ["Zn", 2.71, -0.34, 3.19], ["Zn", -3.15, 2.77, 0.35], ["Zn", -3.21, -0.3, -2.72], ["Zn", 2.69, -3.32, 0.35], ["Mg", -0.26, -3.1, 3.04], ["Zn", -3.08, -3.1, 0.12], ["Zn", -3.12, -0.22, 3.08]]}}}, "notes": {"on all the methods": ["Charges from +2 to −4 were calculated, in a supercell of 48 atoms whose images lie 9.9 Å apart. There, at one mean-value k-point, away from Γ, VASP relaxed 77 defect structures with PBEsol, and then, with r²SCAN, the best at each charge that the defect held. A relaxation stops, often at its first step in the second functional, once it is predicted to gain under 4 meV more in the first or 8 meV in the second (16 after its first step), and that gain is counted. One that runs out of steps may have up to 50 meV left. The size correction (after Kumagai and Oba) uses a static permittivity of 8.8. Of the structures in PBEsol, 32 began from random distortions, at charges of +2, +1, 0 and −1. Where PBEsol left other forms near the best there, the lowest few were relaxed in r²SCAN too. Last, eleven in PBEsol began from the best structure of a nearby charge. That stage, with its finds carried to nearby charges, lowered the first supercell's own state by 0.15 eV at 0.", "Only the nearest neighbours are listed, so longer bonds may be left out.", "Every value leaves out spin–orbit coupling, which in r²SCAN narrows the host's gap by 0.12 eV (6%). It is strong in the 5d shell of Hf, so any level or spin that involves that shell is less sure.", "The host was relaxed with its symmetry kept. On a coarser k-mesh that both codes took, VASP's gap with the supercell's PAW files differs from our DFT code's in HSE06 by −0.017 eV (−0.7%), and in DD-RSH-CAM by −0.040 eV (−1.2%).", "DD-RSH-CAM's share of exact exchange comes from the electronic permittivity in r²SCAN, and wasn't made self-consistent. Fitted to the screening in the random-phase approximation on r²SCAN's bands, its inverse range is 1.21 Å⁻¹.", "The search can still miss a lower structure. In 91 settled defects of a random sample, twelve further random starting structures at each charge that they held lowered the least energy at some Fermi level by over 0.1 eV in 11, in r²SCAN's first supercell. The median of those falls was 0.4 eV (17% of the gap), and the largest 1.9 eV. Counting unstable charges too, 27 of 424 states fell by over 0.1 eV. This record's values include no such further random structures.", "At a charge of 0, the stage with random starts replaced the search's earlier state, for a gain of under 0.5 eV. That earlier state didn't go on to any larger supercell or hybrid, where it could be the lower. ", "To scale any error here, 0.1 eV is 3.8% of this crystal's gap in HSE06. The tests and other runs of ours that the methods' notes cite mostly used earlier builds of the programs."], "on r²SCAN": ["Aligned by the mean electrostatic potential, HSE06's valence-band top lies 0.35 eV below r²SCAN's, and its conduction-band bottom 0.17 eV above r²SCAN's, whose gap is 2.12 eV with the supercell's settings. Unless it is said below, a deep level stays put while those edges move, so its depth changes by that edge's shift.", "That changed their energies by −0.06 eV at +2, −0.03 eV at +1, 0.00 eV at 0 and +0.03 eV at −1. The results include those changes, while the structures and the relaxation that follows a capture are the first cell's. Any other charge takes the change of the nearest one that was repeated. Counting from the valence-band top, the first cell alone gave (+2/+1) at 1.83 eV; (+1/0) at 2.53 eV.", "No negative state was found to be stable in the gap (though the crossing (0/−1) lies only 0.31 eV inside the conduction band).", "At a charge of +2, it has 4 Se at 2.53 Å, where Zn had 4 Se at 2.46 Å. At a charge of +1, with one unpaired electron and 82% of the atoms' spin on one Hf, it has 4 Se at 2.56 Å, where Zn had 4 Se at 2.46 Å. At a charge of 0, it has 4 Se at 2.54 to 2.76 Å and 1 Zn at 2.68 Å, where Zn had 4 Se at 2.46 Å, and lies 0.4 Å off the site, and one Zn atom has moved 1.4 Å towards the defect's site.", "At a charge of −2 it or the atoms near it can rearrange, but the best such structure that was found misses being stable by 0.69 eV where it comes nearest: it has 4 Se at 2.58 to 2.78 Å and 2 Zn at 2.71 Å, where Zn had 4 Se at 2.46 Å, and lies 0.5 Å off the site, and 2 Zn atoms have moved 1.4 Å towards the defect's site.", "These energies put the crystal 14 meV per atom above its competing phases of other formulas, which is within the functional's error, so it is taken as level with them, which narrows the chemical potentials' range or fixes them.", "At a charge of +1 the defect can capture a hole from the valence-band top, which frees 1.86 eV. The atoms then move, by 1.8 amu^½ Å in mass-weighted distance, and give 0.29 eV to phonons, so the emission peaks at 1.57 eV. Of that relaxation, 0.12 eV is the correction for the cell's size, mostly for the ions' polarisation beyond it. The motion and its forces are only those within the cell. By the forces that set off that motion, the phonons' mean energy is 26 meV, and so the Huang–Rhys factor is 11. That makes the band 0.20 eV wide at half its height in the cold, and 0.30 eV at 300 K. The two states' parabolas cross 2.2 eV up, which is the classical barrier to capture without light. Any error in HSE06's gap passes into these energies. Stiff modes rule the phonons' mean energy, so the Huang–Rhys factor is a lower bound. This isn't the light of a transition within Hf's own d or f shells, which wasn't calculated. In our tests of an earlier version of this method in GaN, emission peaks were 0.15 to 0.9 eV too low, or 4 to 26% of its gap.", "At a charge of −4 at least one starting structure didn't settle, or moved atoms too far out for this cell, and is left out. Where Hf has a partly filled d or f shell, its levels are less sure, since r²SCAN misplaces such a shell.", "With the Fermi level at the valence-band top, the formation energy is 12.31 eV at a charge of −3 and 15.73 eV at −4. By these runs those charges are never stable, and in a larger cell the defect may not keep them.", "With the Fermi level less than 0.76 eV above the valence-band top its energy is below zero, so it would form until it had pushed the Fermi level back.", "HSE06 often makes so wide a gap too narrow, by a few tenths of an eV or, in the widest, by over 2 eV, so levels may lie further from one edge or both than is given, and one just inside the true gap may be missed. The edges' error also passes into the formation energies of charged states, and of those with a shallow or localised carrier.", "The chemical potentials rest on energies at 0 K in r²SCAN, by our DFT code, of the elements, the host and any competing phases, each relaxed within its symmetry and searched for lower magnetic states in small cells. Those phases were picked from lists of known and predicted crystals by earlier calculations and learned potentials' estimates, so one may have been missed. Unmeasured cells that seem to be only the host with a little of the guest weren't counted."], "on HSE06": ["Our DFT code then relaxed the perfect cell and eight of the defect's structures in HSE06, on the same lattice. The perfect cell's atoms hardly moved. The valence-band top and the gap of 2.64 eV are HSE06's by our DFT code for the crystal's own cell, whose atoms were relaxed likewise, but on a k-mesh and with its symmetry kept. That hardly changed the gap.", "At each structure's end our DFT code searched for a lower electronic state, with the net spin free. The atoms were held in that search, so it can miss a state that is lower only once they have moved. For the states that count it found none more than 0.03 eV lower.", "That changed their energies by −0.06 eV at +2, −0.03 eV at +1, 0.00 eV at 0 and +0.03 eV at −1. HSE06 wasn't run in that cell, and its energies at those charges are given the same changes. Any other charge takes the change of the nearest one that was repeated.", "As the Fermi level rises through the gap, the defect's charge goes from +2 to +1, then 0. (+2/+1) lies 1.84 eV above the valence-band top and 0.80 eV below the conduction-band bottom. (+1/0) isn't settled: at a charge of 0, a further electron may well be held like the one before it, but this method can't show by how much. It isn't known whether the defect can turn negative.", "Counting from the valence-band top, the study from r²SCAN's energies, in the same gap, has (+2/+1) at 1.86 eV; (+1/0) at 2.55 eV.", "At a charge of +2, it has 4 Se at 2.53 Å, where Zn had 4 Se at 2.46 Å. At a charge of +1, with one unpaired electron and 71% of the atoms' spin on one Hf, it has 4 Se at 2.58 Å, where Zn had 4 Se at 2.46 Å.", "At a charge of 0 it can rearrange, but the best such structure that was found misses being stable by 0.09 eV where it comes nearest: it has 4 Se at 2.57 to 2.76 Å and 1 Zn at 2.73 Å, where Zn had 4 Se at 2.46 Å, and lies 0.4 Å off the site, and one Zn atom has moved 1.4 Å towards the defect's site.", "The defect's own relaxation in HSE06 gained 0.00 eV at +2, 0.01 eV at +1, 0.01 eV at 0, 0.02 eV at −1, 0.02 eV at −2, 0.03 eV at −3 and 0.04 eV at −4.", "At a charge of +1 the defect can capture a hole from the valence-band top, which frees 1.84 eV. The atoms then move, by 2.0 amu^½ Å in mass-weighted distance, and give 0.34 eV to phonons, so the emission peaks at 1.50 eV. Of that relaxation, 0.15 eV is the correction for the cell's size, mostly for the ions' polarisation beyond it. The motion and its forces are only those within the cell. By the forces that set off that motion, the phonons' mean energy is 26 meV, and so the Huang–Rhys factor is 13. That makes the band 0.22 eV wide at half its height in the cold, and 0.33 eV at 300 K. The two states' parabolas cross 1.6 eV up, which is the classical barrier to capture without light. Any error in HSE06's gap passes into these energies. Stiff modes rule the phonons' mean energy, so the Huang–Rhys factor is a lower bound. This isn't the light of a transition within Hf's own d or f shells, which wasn't calculated. This hybrid's light, as it's calculated here, wasn't checked against measurement.", "At a charge of −4 at least one starting structure didn't settle, or moved atoms too far out for this cell, and is left out. Where Hf has a partly filled d or f shell, its levels are less sure, since its starting structures and spins come from semilocal functionals, and a hybrid too can misplace such a shell.", "These further numbers aren't settled. By HSE06's own states, at +2, +1, 0, −1, −2, −3 and −4, (+1/0) lies 0.06 eV inside the conduction band.", "HSE06 often makes so wide a gap too narrow, by a few tenths of an eV or, in the widest, by over 2 eV, so levels may lie further from one edge or both than is given, and one just inside the true gap may be missed."], "on DD-RSH-CAM": ["Our DFT code then relaxed the perfect cell and eight of the defect's structures in DD-RSH-CAM, on the same lattice. The perfect cell's atoms moved by up to 0.02 Å, which gained 0.03 eV, and the defect's structures were given the same moves beforehand. The valence-band top and the gap of 3.37 eV are DD-RSH-CAM's by our DFT code for the crystal's own cell, whose atoms were relaxed likewise, but on a k-mesh and with its symmetry kept. That widened the gap by 0.01 eV. DD-RSH-CAM's share of exact exchange falls from 100% at short range to 17% at long range, which is the inverse of the crystal's electronic permittivity, and is half way between at 0.4 Å.", "At each structure's end our DFT code searched for a lower electronic state, with the net spin free. The atoms were held in that search, so it can miss a state that is lower only once they have moved. For the states that count it found none more than 0.03 eV lower.", "That changed their energies by −0.06 eV at +2, −0.03 eV at +1, 0.00 eV at 0 and +0.03 eV at −1. DD-RSH-CAM wasn't run in that cell, and its energies at those charges are given the same changes. Any other charge takes the change of the nearest one that was repeated.", "No negative state was found to be stable in the gap (though the crossing (0/−1) lies only 0.03 eV inside the conduction band).", "Counting from the valence-band top, the study from r²SCAN's energies, in HSE06's gap of 2.6 eV, has (+2/+1) at 1.86 eV; (+1/0) at 2.55 eV. That puts (+2/+1) 0.78 eV and (+1/0) 0.09 eV below HSE06's conduction-band bottom.", "At a charge of +2, it has 4 Se at 2.51 Å, where Zn had 4 Se at 2.47 Å. At a charge of +1, with one unpaired electron and 73% of the atoms' spin on one Hf, it has 4 Se at 2.59 Å, where Zn had 4 Se at 2.47 Å. At a charge of 0, it has 4 Se at 2.55 to 2.76 Å and 1 Zn at 2.75 Å, where Zn had 4 Se at 2.47 Å, and lies 0.4 Å off the site, and one Zn atom has moved 1.3 Å towards the defect's site.", "At a charge of −2 it can rearrange, but the best such structure that was found misses being stable by 0.29 eV where it comes nearest: it has 4 Se at 2.59 to 2.77 Å and 2 Zn at 2.78 Å, where Zn had 4 Se at 2.47 Å, and lies 0.5 Å off the site, and 2 Zn atoms have moved 1.3 Å towards the defect's site.", "The defect's own relaxation in DD-RSH-CAM gained 0.01 eV at +2, 0.00 eV at +1, 0.04 eV at 0, 0.07 eV at −1, 0.07 eV at −2, 0.14 eV at −3 and 0.13 eV at −4.", "Of that relaxation, 0.15 eV is the correction for the cell's size, mostly for the ions' polarisation beyond it. The motion and its forces are only those within the cell. By the forces that set off that motion, the phonons' mean energy is 27 meV, and so the Huang–Rhys factor is 14. That makes the band 0.24 eV wide at half its height in the cold, and 0.35 eV at 300 K. The two states' parabolas cross 2.1 eV up, which is the classical barrier to capture without light. Any error in DD-RSH-CAM's gap passes into these energies. Stiff modes rule the phonons' mean energy, so the Huang–Rhys factor is a lower bound. This isn't the light of a transition within Hf's own d or f shells, which wasn't calculated. This hybrid's light, as it's calculated here, wasn't checked against measurement.", "At a charge of −4 at least one starting structure didn't settle, or moved atoms too far out for this cell, and is left out. Where Hf has a partly filled d or f shell, its levels are less sure, since its starting structures and spins come from semilocal functionals, and a hybrid too can misplace such a shell."]}, "run_times": ["HSE06 single point, with a search for lower states, in our DFT code, 2 runs (48 atoms): 81 to 113 s each on 8 vCPUs (AMD EPYC, Intel Xeon).", "HSE06 relaxation, with a search for lower states, in our DFT code, 9 runs (48 atoms): 54 to 786 s each on 8 vCPUs (AMD EPYC, Intel Xeon).", "HSE06 band edges of the host in our DFT code (8 atoms): 8 s on 16 vCPUs (AMD EPYC).", "HSE06 relaxation of the host's own cell in our DFT code (8 atoms): 14 s on 8 vCPUs (AMD EPYC).", "HSE06 band edges of the host in our DFT code (8 atoms): 13 s on 8 vCPUs (AMD EPYC).", "DD-RSH-CAM single point, with a search for lower states, in our DFT code, 2 runs (48 atoms): 99 to 151 s each on 8 vCPUs (AMD EPYC).", "DD-RSH-CAM relaxation, with a search for lower states, in our DFT code, 9 runs (48 atoms): 108 to 740 s each on 8 vCPUs (AMD EPYC).", "DD-RSH-CAM band edges of the host in our DFT code (8 atoms): 13 s on 16 vCPUs (AMD EPYC).", "DD-RSH-CAM relaxation of the host's own cell in our DFT code (8 atoms): 32 s on 8 vCPUs (Intel Xeon).", "DD-RSH-CAM band edges of the host in our DFT code (8 atoms): 18 s on 8 vCPUs (Intel Xeon).", "HSE06 single point of a reference in our DFT code, 2 runs (2 atoms): 15 to 21 s each on 8 vCPUs (AMD EPYC).", "r²SCAN single point, with a search for lower states, in our DFT code, 4 runs (48 atoms): 40 to 190 s each on 8 vCPUs (AMD EPYC, Intel Xeon).", "r²SCAN single point of a reference in our DFT code, 2 runs (2 atoms): 4 to 7 s each on 8 vCPUs (AMD EPYC).", "G₀W₀ of the host in our DFT code (8 atoms): 21 s on 16 vCPUs (Intel Xeon).", "G₀W₀ of a doped supercell in our DFT code, 2 runs (48 atoms): 128 to 139 s each on 16 vCPUs (AMD EPYC)."]}